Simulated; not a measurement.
{"formula": "CsEr2Cu3Se5", "space_group": "Cmcm", "property": "orbital make-up of the electronic states", "method": {"name": "r²SCAN, with Löwdin's projections of the states", "program": "our DFT code", "known_error": "In our tests on 61 crystals, our DFT code and VASP agreed within 0.05 eV on a centre and 1 point on a share nine times in ten, but another choice of orbitals often changes a share by 10 to 60% of itself, and typically moves a centre by 0.1 eV, or by 0.3 for an early metal's d and 0.7 for a metal's p."}, "notes": ["Our DFT code projects the states on free atoms' orbitals, made orthogonal by Löwdin's method, and our own script averages over energy, so counts and shares are approximate.", "A shell's centre is the mean energy of the middle 80% of its filled states, over all its element's atoms, and its marks are the means around their 10% and 90% points. Its count includes its share of the bonds, so a formally empty shell has one too.", "Energies are from the valence-band top, and states are counted down to −12 eV, or −17 for Cs 5p, Er 5d and Se 4p. A shell may have gaps between its marks, so its centre is a mean and needn't be a level. Weight in a distant band can pull a mark far out, and the centre too.", "The shares of the highest filled and the lowest empty state are means over any states that are degenerate with them. Those within 0.3 eV can differ, since a flatter band nearby can outweigh that state.", "The rest of the states lies in shells that aren't named, such as most elements' outer s, or in no orbital, as between the atoms. Most metals' empty p shells aren't projected on, so their neighbours' counts and shares take in part of that weight.", "The empty d shell of Cs isn't projected on, so the other atoms' shares take in part of that weight.", "The d shell of Er is wide enough to take in part of the neighbours' states, so its weight in the filled states can be too high.", "These states are calculated without spin–orbit coupling, which would split Cs 5p and Se 4p.", "The remaining notes are on the crystal's structure and ground state.", "Er is calculated as trivalent, with its 4f electrons held in the core, so their moment and levels are left out. Its PAW file is pslibrary's, regenerated with an added f projector that was set by agreement with VASP.", "r²SCAN puts Cu's and Ag's filled d levels too high, so such a compound's gap is typically 0.6 to 1.1 eV too narrow, and can close."], "values": {"filled_shells": {"Cs 5p": {"electrons_per_atom": 6.0, "centre_eV": -8.65, "lower_mark_eV": -9.0, "upper_mark_eV": -7.9}, "Er 5d": {"electrons_per_atom": 2.0, "centre_eV": null, "lower_mark_eV": null, "upper_mark_eV": -1.2}, "Cu 3d": {"electrons_per_atom": 9.8, "centre_eV": -1.93, "lower_mark_eV": -3.5, "upper_mark_eV": -0.9}, "Se 4p": {"electrons_per_atom": 4.8, "centre_eV": -3.18, "lower_mark_eV": -5.0, "upper_mark_eV": -0.9}}, "shares_within_0.3_eV_of_the_valence_band_top_percent": {"Se 4p": 52, "Cu 3d": 42, "Er 5d": 2, "the rest": 3}, "shares_within_0.3_eV_of_the_conduction_band_bottom_percent": {"Er 5d": 63, "Se 4p": 10, "Cu 3d": 6, "the rest": 21}, "shares_of_the_highest_filled_state_percent": {"Se 4p": 60, "Cu 3d": 38, "the rest": 1}, "shares_of_the_lowest_empty_state_percent": {"Er 5d": 59, "Se 4p": 9, "Cu 3d": 7, "the rest": 25}}, "structure": {"cell": {"a": 4.09, "b": 14.577, "c": 17.254}, "sites": [["Cs", "4c", 0, 0.0609, 0.25], ["Er", "8f", 0, 0.1932, 0.5919], ["Cu", "4c", 0, 0.344, 0.25], ["Cu", "8f", 0, 0.4184, 0.5316], ["Se", "4c", 0, 0.7628, 0.25], ["Se", "8f", 0, 0.1683, 0.0689], ["Se", "8f", 0, 0.4372, 0.1121]], "relaxed_in": "r²SCAN", "starting_structure": "a measured one from the Crystallography Open Database"}, "ground_state": {"method": "r²SCAN", "program": "our DFT code", "energy_above_hull_meV_per_atom": 6, "magnetic_order_without_4f_moments": "none"}, "notes_on_the_results": {"notes": ["Part of Er 5d lies far down, among the s bands, which pull its lower mark down to −12.1 eV, and can pull its centre too, which comes out at −3.96 eV, so neither is given as a value.", "The highest energy at which Cs 5p holds most of the states is −8.26 eV, and the next band begins 2.40 eV above that."]}, "run_times": {"this_property": ["Our DFT code, r²SCAN single point with density of states (22 atoms, 147 k-points, 784-point k-mesh for the density of states): 2.4 min on 16 vCPUs (AMD EPYC)."]}}